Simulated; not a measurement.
{"formula": "La2Cu4SnGe3", "space_group": "P-4m2", "property": "orbital make-up of the electronic states", "method": {"name": "r²SCAN, with Löwdin's projections of the states", "program": "our DFT code", "known_error": "In our tests on 61 crystals, our DFT code and VASP agreed within 0.05 eV on a centre and 1 point on a share nine times in ten, but another choice of orbitals often changes a share by 10 to 60% of itself, and typically moves a centre by 0.1 eV, or by 0.3 for an early metal's d and 0.7 for a metal's p."}, "notes": ["Our DFT code projects the states on free atoms' orbitals, made orthogonal by Löwdin's method, and our own script averages over energy, so counts and shares are approximate.", "A shell's centre is the mean energy of the middle 80% of its filled states, over all its element's atoms, and its marks are the means around their 10% and 90% points. Its count includes its share of the bonds, so a formally empty shell has one too.", "Energies are from the Fermi level, and states are counted down to −12 eV, or −17 for La 5d, Sn 5s, Sn 5p, Ge 4s and Ge 4p. A shell may have gaps between its marks, so its centre is a mean and needn't be a level. Weight in a distant band can pull a mark far out, and the centre too.", "Densities of states are of both spins, and are converged to about 5%, except beside narrow peaks and in dips. Those at the Fermi level are averaged over about 0.1 eV, so beside a steep edge they take in its tail.", "The rest of the states lies in shells that aren't named, such as most elements' outer s, or in no orbital, as between the atoms. Most metals' empty p shells aren't projected on, so their neighbours' counts and shares take in part of that weight.", "The d shell of La is wide enough to take in part of the neighbours' states, so its weight in the filled states and at the Fermi level can be too high.", "The f shell of La is empty in the free atom, so its count is mixed in from other states, and its weight in the filled states and at the Fermi level depends much on the projection.", "These states are calculated without spin–orbit coupling, which would split Sn 5p."], "values": {"filled_shells": {"La 5d": {"electrons_per_atom": 2.3, "centre_eV": -2.54, "lower_mark_eV": -7.7, "upper_mark_eV": -0.4}, "La 4f": {"electrons_per_atom": 0.2, "centre_eV": -1.8, "lower_mark_eV": -5.0, "upper_mark_eV": -0.2}, "Cu 3d": {"electrons_per_atom": 9.7, "centre_eV": -3.35, "lower_mark_eV": -4.2, "upper_mark_eV": -2.3}, "Sn 5s": {"electrons_per_atom": 1.4, "centre_eV": -7.59, "lower_mark_eV": -10.6, "upper_mark_eV": -2.2}, "Sn 5p": {"electrons_per_atom": 2.8, "centre_eV": -3.31, "lower_mark_eV": -7.8, "upper_mark_eV": -0.8}, "Ge 4s": {"electrons_per_atom": 1.5, "centre_eV": -8.62, "lower_mark_eV": -10.2, "upper_mark_eV": -3.2}, "Ge 4p": {"electrons_per_atom": 3.2, "centre_eV": -2.89, "lower_mark_eV": -5.6, "upper_mark_eV": -0.6}}, "states_at_the_fermi_level_per_eV_per_atom": 0.36, "mean_states_per_eV_per_atom_in_ranges_from_the_fermi_level": {"−1.5 to 0 eV": 0.52, "−0.3 to 0 eV": 0.42, "0 to 0.3 eV": 0.32, "0 to 1.5 eV": 0.25}, "shares_at_the_fermi_level_percent": {"Ge 4p": 33, "La 5d": 26, "Cu 3d": 15, "Sn 5p": 9, "La 4f": 5, "Ge 4s": 3, "Sn 5s": 2, "the rest": 7}, "states_at_the_fermi_level_per_eV_per_atom_of_its_element": {"La 5d": 0.48, "La 4f": 0.093, "Cu 3d": 0.14, "Sn 5s": 0.07, "Sn 5p": 0.33, "Ge 4s": 0.039, "Ge 4p": 0.4}}, "structure": {"cell": {"a": 4.293, "c": 10.259}, "sites": [["La", "2g", 0, 0.5, 0.2334], ["Cu", "1a", 0, 0, 0], ["Cu", "1b", 0.5, 0.5, 0], ["Cu", "2g", 0, 0.5, 0.6417], ["Sn", "1c", 0.5, 0.5, 0.5], ["Ge", "1d", 0, 0, 0.5], ["Ge", "2g", 0, 0.5, 0.877]], "relaxed_in": "r²SCAN", "starting_structure": "a calculated one from the Alexandria database"}, "ground_state": {"method": "r²SCAN", "program": "our DFT code", "energy_above_hull_meV_per_atom": 33, "magnetic_order": "none"}, "notes_on_the_results": {"notes": ["Within 1.5 eV of the Fermi level the density of states, per eV and atom and averaged over about 0.1 eV, is highest (0.71) at −1.30 eV. Within 1.5 eV of the Fermi level it is lowest (0.11) at +0.70 eV."]}, "run_times": {"this_property": ["Our DFT code, r²SCAN single point with density of states (10 atoms, 256 k-points, 1,575-point k-mesh for the density of states): 41 s on 16 vCPUs (AMD EPYC)."]}}